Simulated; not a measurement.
{"formula": "Sr2EuSbO6", "space_group": "R-3", "property": "band gap", "method": {"name": "HSE06, without phonons or spin–orbit coupling", "program": "dft", "known_error": "We have no test on trivalent europium, whose empty 4f level may set the gap, and in our tests on three chalcogenides of divalent europium, whose gaps start from 4f levels, HSE06 was 1 to 1.5 eV narrower than the measured gap."}, "notes": ["The least direct gap is taken within one spin.", "Spin–orbit coupling, which is left out, splits a partly filled f shell, and may change this gap markedly.", "Coordinates of k are in the reciprocal axes of the conventional cell.", "The remaining notes are on the crystal's structure and ground state.", "r²SCAN puts Eu's filled 4f levels too high, which narrows the gap of a compound of divalent Eu or closes it, and its volume can be 5% too small. It also binds trivalent Eu too weakly, by about 0.6 eV for each Eu atom beyond its usual error, in our test against measurement.", "r²SCAN can choose the wrong magnetic order, or give one to a crystal that really has none."], "caution": "The crystal's structure or ground state is in some doubt; see the notes after the results.", "structure": {"cell": {"a": 5.95, "c": 14.165}, "sites": [["Sr", "6c", 0, 0, 0.2567], ["Eu", "3a", 0, 0, 0], ["Sb", "3b", 0, 0, 0.5], ["O", "18f", 0.0297, 0.4378, 0.2474]], "relaxed_in": "r²SCAN", "starting_structure": "a guess, made by putting other elements into a structure that a learned potential had relaxed, and scaling its cell"}, "values": {"band_gap_eV": 3.64, "gap_type": "indirect", "valence_top_at": "zone-boundary point k = (0.5, 0, 0.5)", "conduction_bottom_at": "zone-boundary point k = (0, 0, 1.5)", "least_direct_gap_eV": 3.8, "least_direct_gap_at": "zone-boundary point k = (0, 0, 1.5)", "band_gap_with_spin_orbit_eV": null}, "ground_state": {"method": "r²SCAN", "program": "dft", "energy_above_hull_meV_per_atom": 8, "band_gap_eV": 0.56, "band_gap_with_spin_orbit_eV": 0.53, "magnetic_order": "ferromagnetic", "kind_of_order_is_decided_in_this_method": false}, "notes_on_the_results": {"notes": ["Both edges belong to the majority spin.", "HSE06 with spin–orbit coupling isn't set up here for magnets. The change that the coupling makes in r²SCAN would leave a gap of 3.61 eV, but what it does to this partly filled shell there needn't hold in HSE06.", "The remaining notes are on the crystal's structure and ground state.", "The crystal lies 8 meV per atom above another structure of this formula, one built by analogy with a form of Sr₂SmSbO₆, in space group P2_1/c.", "Its Eu has a moment of about 6 μB, which marks it as trivalent, or nearly so. The real trivalent ion has no moment in its ground state, since its orbital moment, which is left out here, cancels its spin. r²SCAN also puts its one empty majority-spin 4f level at or just above the Fermi level, which closes any real gap or makes it far too narrow.", "The magnetic order is undecided, since the lowest states are too close to rank with confidence.", "The gap depends on the order: in r²SCAN and on the same k-points, another state, with opposed spins and no net moment, has a gap that is 0.13 eV wider."]}, "run_times": {"this_property": ["HSE06 single point with band energies (10 atoms, 4×4×4 k-mesh, bands at 1 k-point, spin-polarised): 17 s on 16 vCPUs (AMD EPYC)."]}}